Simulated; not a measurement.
{"formula": "Y3Au", "space_group": "Pnma", "property": "magnetic ground state among collinear orders", "method": {"name": "r²SCAN", "program": "dft", "known_error": "On metals with no moment on V to Ni or in an f shell in our tests, it told rightly whether a magnet has a net moment or is an antiferromagnet in 4 of 7, gave moments to 7 of 18 that have no magnetic order, and made weak magnets' moments several times too large. Its competing phases and elements may have used any of our builds. Put on one zero, their energies agreed within 0.13 meV per atom in nine of ten, but about one magnetic run in fifty ended in another state."}, "notes": ["The moments are spins alone, and a site's is that within a sphere whose radius is about 0.4 of its atom's shortest bond.", "A label such as Y1 counts that element's sites, in the structure's order.", "The values with spin–orbit coupling rest on a further run, with no atom moved and the spins started along c. All the others leave it out.", "The polarisation is averaged over about 0.1 eV."], "caution": "Some of these results are doubtful; see the notes after them.", "structure": {"cell": {"a": 7.11, "b": 9.91, "c": 6.605}, "sites": [["Y", "4c", 0.021, 0.25, 0.1313], ["Y", "8d", 0.1834, 0.0596, 0.6836], ["Au", "4c", 0.3946, 0.25, 0.9485]], "relaxed_in": "r²SCAN", "starting_structure": "a calculated one from the Alexandria database"}, "values": {"magnetic_order": "ferromagnetic", "kind_of_order_is_decided_in_this_method": true, "net_moment_μB_per_formula_unit": 0.48, "magnetisation_T": 0.049, "site_moments_μB": {"Y1": 0.06, "Y2": 0.05}, "spin_polarisation_at_fermi_level_percent": 10, "with_spin_orbit": {"net_spin_moment_μB_per_formula_unit": 0.58}, "without_it_on_the_same_k_points": {"net_spin_moment_μB_per_formula_unit": 0.56}, "list_of_orders": [{"order": "parallel spins", "energy_meV_per_magnetic_atom": 0}, {"order": "no moments", "energy_meV_per_magnetic_atom": 13.7}]}, "ground_state": {"method": "r²SCAN", "program": "dft", "energy_above_hull_meV_per_atom": 23}, "notes_on_the_results": {"notes": ["By their coarse meshes of k-points, the list's energies can be several meV off.", "DFT often gives a metal weak moments that the real one lacks, so this one's may not be real.", "This is the lowest state found from eight collinear starts. The list's distances and energies, per Y, are from rougher runs with fewer k-points, on the structure relaxed from parallel spins. With the two compared states relaxed and with the full k-points, the best other state lies 6.2 meV per Y higher."]}}